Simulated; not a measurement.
{"formula": "Si64Se", "space_group": "P-43m", "property": "a calculation that gave no result", "of": {"calculation": "the phonons' Boltzmann equation", "settings": {"functional": "r2SCAN", "temperature": 300, "grain": 100}}, "method": {"name": "the phonons' Boltzmann equation, for the crystal as relaxed in r²SCAN", "program": "dft"}, "notes": ["The remaining notes are on the crystal's structure and ground state.", "r²SCAN can give a metal moments that are too large, or that the real one lacks, and can choose the wrong order."], "caution": "The crystal's structure or ground state is in some doubt; see the notes after the results.", "structure": {"cell": {"a": 10.947}, "sites": [["Si", "4e", 0.1309, 0.1309, 0.1309], ["Si", "4e", 0.2555, 0.2555, 0.2555], ["Si", "4e", 0.6251, 0.6251, 0.6251], ["Si", "4e", 0.7501, 0.7501, 0.7501], ["Si", "6f", 0.2572, 0, 0], ["Si", "6g", 0.2502, 0.5, 0.5], ["Si", "12h", 0.2512, 0.5, 0], ["Si", "12i", 0.1261, 0.1261, 0.6224], ["Si", "12i", 0.3763, 0.3763, 0.125], ["Se", "1a", 0, 0, 0]], "relaxed_in": "r²SCAN", "starting_structure": "a calculated one from the Open Quantum Materials Database"}, "ground_state": {"method": "r²SCAN", "program": "dft", "energy_above_hull_meV_per_atom": 96, "magnetic_order": "antiferromagnetic", "kind_of_order_is_decided_in_this_method": false}, "notes_on_the_results": {"notes": ["The conductivity isn't settled, since in 2 of the first 2 pairs of displaced supercells the electrons settled with other magnetic moments than the crystal's at rest. The supercells have other k-points and another smearing than the ground state, which can change a metal's moments too.", "The remaining notes are on the crystal's structure and ground state.", "The magnetic order is undecided, since the lowest states are too close to rank with confidence."]}, "run_times": {"this_calculation": ["Drawing of randomly displaced supercells: 13 s on 4 vCPUs (AMD EPYC).", "r²SCAN single point, 2 runs (650 atoms, 2 k-points, spin-polarised): 13 min each on 32 vCPUs (AMD EPYC).", "r²SCAN single point, 2 runs (390 atoms, 4 k-points, spin-polarised): 11 to 12 min each on 16 vCPUs (AMD EPYC).", "Together these used 20 vCPU-hours."]}}